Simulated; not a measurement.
{"formula": "C10H20N2NiS4", "space_group": "P2_1/c", "property": "orbital make-up of the electronic states", "method": {"name": "r²SCAN+rVV10, with Löwdin's projections of the states", "program": "our DFT code", "known_error": "In our tests on 61 crystals, our DFT code and VASP agreed within 0.05 eV on a centre and 1 point on a share nine times in ten, but another choice of orbitals often changes a share by 10 to 60% of itself, and typically moves a centre by 0.1 eV, or by 0.3 for an early metal's d and 0.7 for a metal's p."}, "notes": ["Our DFT code projects the states on free atoms' orbitals, made orthogonal by Löwdin's method, and our own script averages over energy, so counts and shares are approximate.", "A shell's centre is the mean energy of the middle 80% of its filled states, over all its element's atoms, and its marks are the means around their 10% and 90% points. Its count includes its share of the bonds, so a formally empty shell has one too.", "What a shell has below the lowest energy that is counted, as in the 2s bands of N, O and F, is left out, so its count can be short.", "Energies are from the valence-band top, and states are counted down to −12 eV. A shell may have gaps between its marks, so its centre is a mean and needn't be a level. Weight in a distant band can pull a mark far out, and the centre too.", "The shares of the highest filled and the lowest empty state are means over any states that are degenerate with them. Those within 0.3 eV can differ, since a flatter band nearby can outweigh that state.", "The rest of the states lies in shells that aren't named, such as most elements' outer s, or in no orbital, as between the atoms. Most metals' empty p shells aren't projected on, so their neighbours' counts and shares take in part of that weight."], "caution": "The crystal's structure or ground state is in some doubt; see the notes after the results.", "values": {"filled_shells": {"N 2p": {"electrons_per_atom": 2.6, "centre_eV": -5.74, "lower_mark_eV": -9.0, "upper_mark_eV": -2.0}, "H 1s": {"electrons_per_atom": 0.6, "centre_eV": -5.77, "lower_mark_eV": -8.7, "upper_mark_eV": -4.3}, "Ni 3d": {"electrons_per_atom": 8.8, "centre_eV": -1.06, "lower_mark_eV": -3.4, "upper_mark_eV": -0.1}, "C 2p": {"electrons_per_atom": 2.8, "centre_eV": -5.99, "lower_mark_eV": -8.6, "upper_mark_eV": -4.3}, "S 3p": {"electrons_per_atom": 4.3, "centre_eV": -3.28, "lower_mark_eV": -6.7, "upper_mark_eV": -1.3}}, "shares_within_0.3_eV_of_the_valence_band_top_percent": {"Ni 3d": 78, "S 3p": 15, "N 2p": 2, "C 2p": 2, "the rest": 4}, "shares_within_0.3_eV_of_the_conduction_band_bottom_percent": {"S 3p": 46, "Ni 3d": 42, "C 2p": 3, "H 1s": 1, "N 2p": 1, "the rest": 7}, "shares_of_the_highest_filled_state_percent": {"Ni 3d": 67, "S 3p": 31, "the rest": 1}, "shares_of_the_lowest_empty_state_percent": {"S 3p": 46, "Ni 3d": 42, "C 2p": 3, "H 1s": 2, "the rest": 7}}, "structure": {"cell": {"a": 5.886, "b": 11.323, "c": 11.421, "beta": 96.19}, "sites": [["N", "4e", 0.2482, 0.2457, 0.2304], ["H", "4e", 0.0658, 0.6731, 0.754], ["H", "4e", 0.0675, 0.5305, 0.1947], ["H", "4e", 0.0941, 0.0719, 0.5791], ["H", "4e", 0.1643, 0.1228, 0.8447], ["H", "4e", 0.3384, 0.0287, 0.6744], ["H", "4e", 0.3133, 0.214, 0.4675], ["H", "4e", 0.3488, 0.0767, 0.397], ["H", "4e", 0.4116, 0.6504, 0.0285], ["H", "4e", 0.421, 0.6779, 0.2476], ["H", "4e", 0.4593, 0.6856, 0.6774], ["Ni", "2a", 0, 0, 0], ["C", "4e", 0.1147, 0.1489, 0.7533], ["C", "4e", 0.1563, 0.0488, 0.6697], ["C", "4e", 0.1698, 0.1668, 0.1511], ["C", "4e", 0.4263, 0.1631, 0.417], ["C", "4e", 0.4653, 0.2273, 0.3039], ["S", "4e", 0.0941, 0.671, 0.4294], ["S", "4e", 0.3136, 0.0428, 0.1131]], "relaxed_in": "r²SCAN+rVV10", "starting_structure": "a measured one from the Crystallography Open Database"}, "ground_state": {"method": "r²SCAN+rVV10", "program": "our DFT code", "energy_above_hull_meV_per_atom": 110, "magnetic_order": "none"}, "notes_on_the_results": {"notes": ["The remaining notes are on the crystal's structure and ground state.", "Its volume ends 8% smaller than in the measured structure from which it began. The calculation leaves out thermal and zero-point expansion.", "In our tests on crystals of molecules, so narrow a gap in r²SCAN+rVV10 was typically 40 to 50% narrower than HSE06's."]}, "run_times": {"this_property": ["Our DFT code, r²SCAN+rVV10 single point with density of states (74 atoms, 45 k-points, 250-point k-mesh for the density of states): 1.9 min on 16 vCPUs (AMD EPYC)."]}}